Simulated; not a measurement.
{"formula": "Ni2PtZn4", "space_group": "I4/mmm", "property": "orbital make-up of the electronic states", "method": {"name": "r²SCAN, with Löwdin's projections of the states", "program": "our DFT code", "known_error": "In our tests on 61 crystals, our DFT code and VASP agreed within 0.05 eV on a centre and 1 point on a share nine times in ten, but another choice of orbitals often changes a share by 10 to 60% of itself, and typically moves a centre by 0.1 eV, or by 0.3 for an early metal's d and 0.7 for a metal's p."}, "notes": ["Our DFT code projects the states on free atoms' orbitals, made orthogonal by Löwdin's method, and our own script averages over energy, so counts and shares are approximate.", "A shell's centre is the mean energy of the middle 80% of its filled states, over all its element's atoms, and its marks are the means around their 10% and 90% points. Its count includes its share of the bonds, so a formally empty shell has one too.", "In our tests against measurement (in arXiv:1505.05245 and arXiv:2007.11150), r²SCAN put the d states of Zn and Cd 1.6 to 3.2 eV too high.", "Energies are from the Fermi level, and states are counted down to −12 eV, or −17 for Zn 3d. A shell may have gaps between its marks, so its centre is a mean and needn't be a level. Weight in a distant band can pull a mark far out, and the centre too.", "Densities of states are of both spins, and are converged to about 5%, except beside narrow peaks and in dips. Those at the Fermi level are averaged over about 0.1 eV, so beside a steep edge they take in its tail.", "These states are calculated without spin–orbit coupling, which would split Pt 5d."], "caution": "Some of these results are doubtful; see the notes after them.", "values": {"filled_shells": {"Ni 3d": {"electrons_per_atom": 9.1, "centre_eV": -1.61, "lower_mark_eV": -3.1, "upper_mark_eV": -1.0}, "Pt 5d": {"electrons_per_atom": 9.3, "centre_eV": -4.27, "lower_mark_eV": -6.9, "upper_mark_eV": -2.0}, "Zn 3d": {"electrons_per_atom": 10.0, "centre_eV": -7.48, "lower_mark_eV": -8.0, "upper_mark_eV": -6.7}}, "states_at_the_fermi_level_per_eV_per_atom": 0.28, "mean_states_per_eV_per_atom_in_ranges_from_the_fermi_level": {"−1.5 to 0 eV": 1.07, "−0.3 to 0 eV": 0.32, "0 to 0.3 eV": 0.25, "0 to 1.5 eV": 0.34}, "shares_at_the_fermi_level_percent": {"Ni 3d": 44, "Pt 5d": 4, "Zn 3d": 1, "the rest": 50}, "states_at_the_fermi_level_per_eV_per_atom_of_its_element": {"Ni 3d": 0.44, "Pt 5d": 0.082, "Zn 3d": 0.007}}, "structure": {"cell": {"a": 5.534, "c": 6.373}, "sites": [["Ni", "4c", 0, 0.5, 0], ["Pt", "2a", 0, 0, 0], ["Zn", "8f", 0.25, 0.25, 0.25]], "relaxed_in": "r²SCAN", "starting_structure": "a calculated one from the Alexandria database"}, "ground_state": {"method": "r²SCAN", "program": "our DFT code", "energy_above_hull_meV_per_atom": 73, "magnetic_order": "none"}, "notes_on_the_results": {"notes": ["Within 1.5 eV of the Fermi level the density of states, per eV and atom and averaged over about 0.1 eV, is highest (3.34) at −1.30 eV. It stays above half of that from −1.93 to −1.12 eV, which reaches beyond those 1.5 eV. Within 1.5 eV of the Fermi level it is lowest (0.24) at +0.15 eV.", "The rest of the states lies in shells that aren't named, such as most elements' outer s, or in no orbital, as between the atoms. At the Fermi level it is so large that the named shells are a poor description. Most metals' empty p shells aren't projected on, so their neighbours' counts and shares take in part of that weight."]}, "run_times": {"this_property": ["Our DFT code, r²SCAN single point with density of states (7 atoms, 9×9×9 k-mesh, 17×17×17 k-mesh for the density of states): 12 s on 16 vCPUs (AMD EPYC)."]}}